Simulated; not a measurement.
{"formula": "CoSbS3", "space_group": "Pnma", "property": "point defect", "of": {"defect": "S vacancy", "site": ["S", "4c", 0.2813, 0.25, 0.2067]}, "method": {"name": "DD-RSH-CAM supercell at one k-point, with the atoms held where r²SCAN left them after a search in PBEsol, and corrected for its size", "program": "VASP 6.6.1, with our DFT code for the band gap and the permittivities, and pydefect 0.10.1 for the correction", "known_error": "Seven anion vacancies' levels were 0.2 eV from measured ones on average."}, "notes": ["This method has missed carriers that trap themselves on low-spin Co in its oxides, so it may miss one on Co here, and a level near a band edge may in truth be deeper."], "caution": "Some of these results are doubtful; see the notes after them.", "structure": {"cell": {"a": 8.502, "b": 3.537, "c": 12.551}, "sites": [["Co", "4c", 0.1565, 0.25, 0.0463], ["Sb", "4c", 0.0191, 0.25, 0.6653], ["S", "4c", 0.1831, 0.25, 0.4925], ["S", "4c", 0.2813, 0.25, 0.2067], ["S", "4c", 0.4991, 0.25, 0.5969]], "relaxed_in": "r²SCAN", "starting_structure": "a calculated one from the Alexandria database"}, "values": {"host_band_gap_eV": 1.11, "stable_charges": [0, -1], "further_charges_may_be_stable": true, "transition_levels": [{"charges": "0/-1", "above_valence_band_eV": null, "below_conduction_band_eV": null}]}, "ground_state": {"method": "r²SCAN", "program": "our DFT code", "energy_above_hull_meV_per_atom": 36, "magnetic_order": "none"}, "notes_on_the_results": {"notes": ["Charges from +2 to −2 were calculated, in a supercell of 80 atoms whose images lie 11.1 Å apart. There, at one mean-value k-point, away from Γ, VASP relaxed 13 defect structures with PBEsol, and then, with r²SCAN, the best at each charge that the defect held. A relaxation stops, often at its first step in the second functional, once it is predicted to gain under 4 meV more in the first or 8 meV in the second, and that gain is counted. One that runs out of steps may have up to 50 meV left. The size correction (after Kumagai and Oba) uses a static permittivity of 19 to 62 by axis. Of three sites it is on the one that is lowest at a charge of +2, by 0.09 and 0.59 eV in PBEsol. Its other charges were started only there, and on another site its levels may differ.", "VASP then ran DD-RSH-CAM on two of the defect's structures and on the perfect cell, with the atoms held. Those are the states that were stable in r²SCAN or might become so, and the hybrid hasn't tested any other charge. The valence-band top is the perfect cell's highest level, moved by r²SCAN's step from its k-point to the true top, and the gap of 1.1 eV is DD-RSH-CAM's by our DFT code. These values leave out spin–orbit coupling, which hardly changes the ground state's gap. DD-RSH-CAM's share of exact exchange falls from 100% at short range to 6% at long range, which is the inverse of the crystal's electronic permittivity, and is half way between at 0.4 Å. Where a band edge is made of d levels whose shell isn't full, DD-RSH-CAM's gap can be far too wide: by 1 to 3 eV in the monoxides from MnO to NiO (Liu et al., 2020, J. Phys.: Condens. Matter 32, 015502). In our tests it is 0.7 eV too wide in TiO₂, whose shell is empty, and in LiCoO₂, whose cobalt has no moment, it is 6.5 eV where HSE06 gives 4.2.", "As the Fermi level rises through the gap, the defect's charge seems to go from 0 to −1. (0/−1) isn't settled: at a charge of 0, a further hole may well be held like the one before it, but this method can't show by how much. It isn't known whether the defect can turn positive.", "Counting from the valence-band top, the study from r²SCAN's energies, in HSE06's gap of 1.1 eV, has (0/−1) at 0.78 eV. That puts (0/−1) 0.27 eV below HSE06's conduction-band bottom.", "At a charge of −1, with one unpaired electron and 30% of the atoms' spin on one Co, its nearest Co (at first 2.28 Å away) moves about 0.1 Å outwards, and its 2 nearest Sb (at first 2.51 Å away) move about 0.2 Å inwards.", "At a charge of −1, DD-RSH-CAM leaves a force of 0.9 eV/Å, net of any in the perfect cell, on an atom, so that state might gain up to some tenths of an eV by relaxing.", "These further numbers aren't settled. By DD-RSH-CAM's own states, at 0 and −1, (0/−1) lies 0.05 eV inside the valence band.", "The study in r²SCAN has these doubts, which the hybrid hasn't tested. A separate search, for the crystal's doping limits, found this defect lower, with a formation energy at the valence-band top of 0.82 eV at a charge of +2, though perhaps on another site. So a stable charge or a level may be missing or wrong here.", "The remaining notes are on the crystal's structure and ground state.", "In r²SCAN, a gap as narrow as this crystal's is often half the real one, or less."]}, "run_times": {"this_property": ["Our DFT code, r²SCAN DFPT permittivity and Born charges with their ground state (20 atoms, 60 k-points, further k-points of its own for the field's response): 1.9 min on 16 vCPUs (Intel Xeon).", "Our DFT code, RPA@r²SCAN dielectric matrix at one q-point with its ground state (20 atoms, 3 k-points, 1,575 empty bands, 150 eV screening cutoff): 82 s on 16 vCPUs (Intel Xeon).", "Our DFT code, DD-RSH-CAM single point (20 atoms, 48 k-points): 3.6 min on 32 vCPUs (Intel Xeon).", "Our DFT code, DD-RSH-CAM's screened stand-in single point with band energies (20 atoms, 48 k-points, bands at 5 k-points): 4.7 min on 32 vCPUs (Intel Xeon).", "Our DFT code, r²SCAN single point (20 atoms, 32 k-points): 16 s on 4 vCPUs (Intel Xeon).", "Our DFT code, r²SCAN single point (20 atoms, 165 k-points): 17 s on 16 vCPUs (Intel Xeon).", "Our DFT code, HSE06 single point with band energies (20 atoms, 48 k-points, bands at 5 k-points): 94 s on 32 vCPUs (AMD EPYC).", "Our DFT code, r²SCAN single point with band energies (20 atoms, 64 k-points, bands at 4 k-points): 33 s on 4 vCPUs (Intel Xeon).", "Our DFT code, r²SCAN DFPT Γ-point phonons, permittivity and Born charges with their ground state (20 atoms, 60 k-points, further k-points of its own for the field's response): 5.7 min on 16 vCPUs (Intel Xeon).", "Our DFT code, r²SCAN DFPT Γ-point phonons with their ground state (20 atoms, 240 k-points): 4.7 min on 16 vCPUs (Intel Xeon).", "pydefect, finite-size charge corrections, 13 runs: 2 to 4 s each on 4 vCPUs, summing to 35 s.", "Its runs, timed or not, include those on the perfect crystal, and the semilocal search for the defect's structures."]}}